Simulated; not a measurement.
{"material": "HfS₃ on GeH", "family": "stacked monolayers of unlike semiconductors", "design": {"first": "GeH", "second": "HfS3"}, "what": "The band offsets of one monolayer on another. The barrier for an electron is the second sheet's conduction edge less the first's, and for a hole the first's valence edge less the second's. Where a sheet's two faces are of different elements, the one named last faces the other sheet. A polar sheet's free structure may be given either way up. No sheet's stability was tested. Structures are Cartesian, in Å.", "method": "Each free sheet is relaxed in r²SCAN+rVV10 within its structure type, after a rough relaxation in PBEsol. Its band edges against the vacuum are HSE06's, with r²SCAN's shift by spin–orbit coupling. A slightly strained common cell, relaxed in r²SCAN+rVV10, adds the dipole that joining makes. It stands for a twisted or incommensurate stack, on which the spacing and binding depend. The sheets' mixing of states and screening of each other are left out, as are excitons, and an alloy is one ordered cell. All is in VASP, without spin polarisation.", "check_against_measurements": {"summary": "No barrier for electrons was scored against a measurement in this family. Five between dichalcogenides of Mo, W or Pt were missed by 0.07 eV on average (Baranowski 2017, Li 2021, Catanzaro 2023, Zhao 2024, Zhang 2025). The one that was found for another sheet, from MoS₂ into BN, is converted from two measurements for holes that disagree (Xing 2020, Huberich 2026), and the calculation is 1.3 eV under their mean. The barrier for holes failed its check, mostly through doubtful measurements that it missed by up to 2.8 eV, as from WSe₂ into SnS₂ (Zribi 2019). It was 0.4 to 0.5 eV too small into BN from three dichalcogenides (Ulstrup 2019, Sushko 2020, Magorrian 2022), and 0.4 too large from MoSe₂ into PbI₂ (Xiao 2020). From WS₂ into GaS it is 0.97 eV, against 0.58 for stoichiometric GaS and 0.92 for a sulphur-poor film (Lu 2021). The least change below is a guess from those misses. No binding energy was checked.", "properties": {"barrier for electrons": {"bar": "unchecked", "least_change_taken_as_resolved": "0.6 eV"}}, "failed": {"barrier for holes": "an error in a change of 1.12 eV, against a bar of 0.35 and 1.07 for predicting no change, mostly through three doubtful measurements among nine"}}, "caution": "Some of these results are doubtful; see the notes after them.", "first": {"name": "GeH", "formula": "GeH", "structure_type": "a honeycomb capped on both sides", "edges_against_the_facing_vacuum_eV": {"r2SCAN": {"valence": -5.007, "conduction": -3.434}, "HSE06": {"valence": -5.224, "conduction": -3.176}, "HSE06_with_spin_orbit_shift": {"valence": -5.13, "conduction": -3.178}}, "edges_in_this_cell's_zone": ["Γ", "Γ"], "gap_eV": 1.952, "least_direct_gap_eV": 1.952, "vacuum_rise_from_far_to_facing_side_eV": -0.0, "before_relaxing": {"symbols": ["H", "Ge", "Ge", "H"], "cell": [[4.008, 0.0, 0.0], [-2.004, 3.47103, 0.0], [0.0, 0.0, 17.656641]], "positions": [[0.0, 0.0, 7.0], [0.0, 0.0, 8.51], [-0.0, 2.31402, 9.146641], [-0.0, 2.31402, 10.656641]]}, "relaxed": {"symbols": ["H", "Ge", "Ge", "H"], "cell": [[3.999243, 0.0, 0.0], [-1.999622, 3.463446, 0.0], [0.0, 0.0, 17.814581]], "positions": [[0.0, 0.0, 7.0], [0.0, 0.0, 8.537005], [0.0, 2.308964, 9.277576], [0.0, 2.308964, 10.814581]]}}, "second": {"name": "HfS3", "formula": "HfS3", "structure_type": "chains of trigonal prisms, like ZrSe₃", "edges_against_the_facing_vacuum_eV": {"r2SCAN": {"valence": -6.212, "conduction": -4.74}, "HSE06": {"valence": -6.55, "conduction": -4.603}, "HSE06_with_spin_orbit_shift": {"valence": -6.542, "conduction": -4.604}}, "edges_in_this_cell's_zone": ["0.25 Å⁻¹ from Γ", "Γ"], "gap_eV": 1.937, "least_direct_gap_eV": 1.941, "vacuum_rise_from_far_to_facing_side_eV": 0.0, "before_relaxing": {"symbols": ["Hf", "Hf", "S", "S", "S", "S", "S", "S"], "cell": [[3.627681, 0.0, 0.0], [0.0, 5.182528, 0.0], [0.0, 0.0, 19.890601]], "positions": [[2.720761, 0.718521, 11.319666], [0.90692, 3.279243, 8.570935], [0.90692, 4.841576, 12.849191], [0.90692, 0.702165, 9.474437], [2.720761, 3.295599, 10.416165], [0.90692, 1.742153, 12.890601], [2.720761, 2.255611, 7.0], [2.720761, 4.338716, 7.041411]]}, "relaxed": {"symbols": ["Hf", "Hf", "S", "S", "S", "S", "S", "S"], "cell": [[3.589597, 0.0, 0.0], [0.0, 5.108571, 0.0], [0.0, 0.0, 19.871308]], "positions": [[2.692198, 0.693097, 11.312253], [0.897399, 3.247617, 8.559054], [0.897399, 4.76112, 12.862485], [0.897399, 0.693672, 9.459936], [2.692198, 3.247043, 10.411372], [0.897399, 1.72512, 12.871308], [2.692198, 2.215595, 7.0], [2.692198, 4.288166, 7.008822]]}}, "alignment": "type II, with electrons in HfS₃ and holes in GeH, 0.48 eV apart", "barriers_from_first_into_second_eV": {"electron": -1.467, "hole": 1.453}, "stack": {"principal_strains": [[0.0118, -0.0148], [0.0155, -0.0114]], "spacing_A": 2.598, "rigid_binding_meV_per_A2": 10.0, "rise_of_second_sheet_by_the_dipole_eV": -0.04, "before_relaxing": {"symbols": ["H", "Ge", "Ge", "H", "H", "Ge", "Ge", "H", "H", "Ge", "Ge", "H", "H", "Ge", "Ge", "H", "H", "Ge", "Ge", "H", "H", "Ge", "Ge", "H", "H", "Ge", "Ge", "H", "H", "Ge", "Ge", "H", "H", "Ge", "Ge", "H", "H", "Ge", "Ge", "H", "H", "Ge", "Ge", "H", "H", "Ge", "Ge", "H", "Hf", "Hf", "S", "S", "S", "S", "S", "S", "Hf", "Hf", "S", "S", "S", "S", "S", "S", "Hf", "Hf", "S", "S", "S", "S", "S", "S", "Hf", "Hf", "S", "S", "S", "S", "S", "S", "Hf", "Hf", "S", "S", "S", "S", "S", "S", "Hf", "Hf", "S", "S", "S", "S", "S", "S", "Hf", "Hf", "S", "S", "S", "S", "S", "S", "Hf", "Hf", "S", "S", "S", "S", "S", "S", "Hf", "Hf", "S", "S", "S", "S", "S", "S"], "cell": [[10.67531, 0.0, 0.0], [3.308733, 15.520476, 0.0], [0.0, 0.0, 26.466889]], "positions": [[10.149878, 14.227103, 7.0], [10.149878, 14.227103, 8.537005], [10.876477, 12.071481, 9.277576], [10.876477, 12.071481, 10.814581], [6.315714, 12.93373, 7.0], [6.315714, 12.93373, 8.537005], [7.042313, 10.778108, 9.277576], [7.042313, 10.778108, 10.814581], [9.322695, 10.346984, 7.0], [9.322695, 10.346984, 8.537005], [10.049294, 8.191362, 9.277576], [10.049294, 8.191362, 10.814581], [2.48155, 11.640357, 7.0], [2.48155, 11.640357, 8.537005], [3.208149, 9.484735, 9.277576], [3.208149, 9.484735, 10.814581], [5.488531, 9.053611, 7.0], [5.488531, 9.053611, 8.537005], [6.21513, 6.897989, 9.277576], [6.21513, 6.897989, 10.814581], [8.495512, 6.466865, 7.0], [8.495512, 6.466865, 8.537005], [9.222111, 4.311243, 9.277576], [9.222111, 4.311243, 10.814581], [1.654366, 7.760238, 7.0], [1.654366, 7.760238, 8.537005], [2.380965, 5.604616, 9.277576], [2.380965, 5.604616, 10.814581], [4.661348, 5.173492, 7.0], [4.661348, 5.173492, 8.537005], [5.387947, 3.01787, 9.277576], [5.387947, 3.01787, 10.814581], [7.668329, 2.586746, 7.0], [7.668329, 2.586746, 8.537005], [8.394928, 0.431124, 9.277576], [8.394928, 0.431124, 10.814581], [0.827183, 3.880119, 7.0], [0.827183, 3.880119, 8.537005], [1.553782, 1.724497, 9.277576], [1.553782, 1.724497, 10.814581], [3.834164, 1.293373, 7.0], [3.834164, 1.293373, 8.537005], [7.869496, 14.658227, 9.277576], [7.869496, 14.658227, 10.814581], [0.0, 0.0, 7.0], [0.0, 0.0, 8.537005], [4.035332, 13.364854, 9.277576], [4.035332, 13.364854, 10.814581], [8.161306, 9.815079, 15.154636], [9.982146, 7.228095, 17.907835], [10.006805, 5.695358, 13.604404], [9.940534, 9.814497, 17.006953], [8.202917, 7.228677, 16.055517], [9.957339, 8.769941, 13.595581], [8.186112, 8.273233, 19.466889], [8.219881, 6.174323, 19.458067], [8.24454, 4.641587, 15.154636], [10.06538, 2.054603, 17.907835], [10.09004, 0.521866, 13.604404], [10.023768, 4.641005, 17.006953], [8.286152, 2.055185, 16.055517], [10.040574, 3.596449, 13.595581], [8.269347, 3.099741, 19.466889], [8.303115, 1.000831, 19.458067], [4.602869, 9.815079, 15.154636], [6.423709, 7.228095, 17.907835], [6.448369, 5.695358, 13.604404], [6.382097, 9.814497, 17.006953], [4.644481, 7.228677, 16.055517], [6.398903, 8.769941, 13.595581], [4.627675, 8.273233, 19.466889], [4.661444, 6.174323, 19.458067], [4.686104, 4.641587, 15.154636], [6.506944, 2.054603, 17.907835], [6.531603, 0.521866, 13.604404], [6.465332, 4.641005, 17.006953], [4.727715, 2.055185, 16.055517], [6.482137, 3.596449, 13.595581], [4.71091, 3.099741, 19.466889], [4.744679, 1.000831, 19.458067], [8.078071, 14.988571, 15.154636], [9.898911, 12.401587, 17.907835], [9.923571, 10.86885, 13.604404], [9.857299, 14.987988, 17.006953], [8.119683, 12.402169, 16.055517], [9.874105, 13.943433, 13.595581], [8.102877, 13.446725, 19.466889], [8.136646, 11.347815, 19.458067], [11.719742, 9.815079, 15.154636], [2.865272, 7.228095, 17.907835], [2.889932, 5.695358, 13.604404], [2.823661, 9.814497, 17.006953], [11.761354, 7.228677, 16.055517], [2.840466, 8.769941, 13.595581], [11.744548, 8.273233, 19.466889], [11.778317, 6.174323, 19.458067], [11.802977, 4.641587, 15.154636], [2.948507, 2.054603, 17.907835], [2.973167, 0.521866, 13.604404], [2.906895, 4.641005, 17.006953], [1.169279, 2.055185, 16.055517], [2.923701, 3.596449, 13.595581], [1.152473, 3.099741, 19.466889], [1.186242, 1.000831, 19.458067], [4.519634, 14.988571, 15.154636], [6.340474, 12.401587, 17.907835], [6.365134, 10.86885, 13.604404], [6.298863, 14.987988, 17.006953], [4.561246, 12.402169, 16.055517], [6.315668, 13.943433, 13.595581], [4.544441, 13.446725, 19.466889], [4.578209, 11.347815, 19.458067], [11.636508, 14.988571, 15.154636], [13.457348, 12.401587, 17.907835], [2.806697, 10.86885, 13.604404], [13.415736, 14.987988, 17.006953], [11.678119, 12.402169, 16.055517], [13.432541, 13.943433, 13.595581], [11.661314, 13.446725, 19.466889], [11.695083, 11.347815, 19.458067]]}, "relaxed": {"symbols": ["H", "Ge", "Ge", "H", "H", "Ge", "Ge", "H", "H", "Ge", "Ge", "H", "H", "Ge", "Ge", "H", "H", "Ge", "Ge", "H", "H", "Ge", "Ge", "H", "H", "Ge", "Ge", "H", "H", "Ge", "Ge", "H", "H", "Ge", "Ge", "H", "H", "Ge", "Ge", "H", "H", "Ge", "Ge", "H", "H", "Ge", "Ge", "H", "Hf", "Hf", "S", "S", "S", "S", "S", "S", "Hf", "Hf", "S", "S", "S", "S", "S", "S", "Hf", "Hf", "S", "S", "S", "S", "S", "S", "Hf", "Hf", "S", "S", "S", "S", "S", "S", "Hf", "Hf", "S", "S", "S", "S", "S", "S", "Hf", "Hf", "S", "S", "S", "S", "S", "S", "Hf", "Hf", "S", "S", "S", "S", "S", "S", "Hf", "Hf", "S", "S", "S", "S", "S", "S", "Hf", "Hf", "S", "S", "S", "S", "S", "S"], "cell": [[10.67531, 0.0, 0.0], [3.308733, 15.520476, 0.0], [0.0, 0.0, 26.285013]], "positions": [[10.147171, 14.234214, 7.006391], [10.147256, 14.238807, 8.544255], [10.88293, 12.0654, 9.288448], [10.885485, 12.068904, 10.825306], [6.315666, 12.941765, 7.005322], [6.313649, 12.943986, 8.543057], [7.049812, 10.767985, 9.278925], [7.05326, 10.772988, 10.81516], [9.323661, 10.355222, 7.001923], [9.322413, 10.359542, 8.538986], [10.053995, 8.183938, 9.277249], [10.053155, 8.182014, 10.812449], [2.479622, 11.649233, 7.003131], [2.477378, 11.654223, 8.540537], [3.21308, 9.478615, 9.275244], [3.21679, 9.479466, 10.810021], [5.487368, 9.060619, 7.0], [5.486668, 9.063877, 8.536699], [6.217916, 6.890542, 9.282033], [6.214456, 6.896107, 10.817241], [8.49204, 6.472016, 7.000305], [8.490907, 6.480174, 8.537211], [9.223263, 4.30671, 9.281205], [9.214159, 4.307022, 10.817141], [12.328969, 7.767431, 7.000868], [12.325496, 7.772538, 8.537655], [2.381977, 5.596506, 9.277529], [2.375462, 5.600103, 10.813426], [4.65972, 5.178217, 7.002537], [4.657901, 5.183917, 8.539695], [5.388563, 3.00891, 9.286411], [5.382209, 3.010194, 10.823382], [7.665585, 2.590973, 7.006347], [7.663607, 2.598296, 8.544153], [8.399077, 0.423787, 9.290251], [8.396111, 0.424664, 10.828588], [11.49713, 3.883994, 7.003853], [11.496189, 3.891011, 8.541224], [1.555353, 1.717717, 9.292225], [1.551555, 1.720753, 10.830213], [3.830263, 1.297512, 7.005598], [3.828856, 1.303793, 8.543489], [7.874182, 14.65044, 9.289733], [7.875062, 14.65424, 10.828311], [-0.002883, 0.006078, 7.007562], [-0.004067, 0.011772, 8.545619], [4.040769, 13.356431, 9.288703], [4.043634, 13.357449, 10.826305], [8.158614, 9.81531, 14.986869], [9.982488, 7.22839, 17.717467], [10.020485, 5.676254, 13.409463], [9.941527, 9.816278, 16.842181], [8.20277, 7.228946, 15.860765], [9.948014, 8.772808, 13.448305], [8.197409, 8.261719, 19.284989], [8.211017, 6.187817, 19.276635], [8.249067, 4.642677, 14.983619], [10.065551, 2.053663, 17.716616], [10.106887, 0.505835, 13.412525], [10.026425, 4.641428, 16.837851], [8.286847, 2.052777, 15.860416], [10.032536, 3.60229, 13.424419], [8.280269, 3.085961, 19.283775], [8.292637, 1.011919, 19.273629], [4.599481, 9.812795, 14.984105], [6.424671, 7.227853, 17.718175], [6.459774, 5.677399, 13.426441], [6.380419, 9.811328, 16.839357], [4.648674, 7.224797, 15.860708], [6.38687, 8.787941, 13.401788], [4.637592, 8.261805, 19.282713], [4.650733, 6.187531, 19.274043], [4.689722, 4.633969, 14.985437], [6.506876, 2.054307, 17.716156], [6.53547, 0.507876, 13.408822], [6.469182, 4.640123, 16.839374], [4.726715, 2.053745, 15.859102], [6.482614, 3.603984, 13.42187], [4.721068, 3.088149, 19.281448], [4.73205, 1.014767, 19.274914], [8.077435, 14.986464, 14.975794], [9.899062, 12.401806, 17.715617], [9.927516, 10.845713, 13.411723], [9.854477, 14.989572, 16.833395], [8.119863, 12.403068, 15.859962], [9.864086, 13.954625, 13.403881], [8.114469, 13.434742, 19.281081], [8.125859, 11.360603, 19.275885], [11.719126, 9.821545, 14.987252], [2.865708, 7.226616, 17.715746], [2.910741, 5.687286, 13.44828], [2.823518, 9.816122, 16.841342], [11.760443, 7.227943, 15.86232], [2.824742, 8.774792, 13.431981], [11.757962, 8.259949, 19.282255], [11.765878, 6.186155, 19.275837], [1.129995, 4.640087, 14.981616], [2.947605, 2.05385, 17.716774], [2.989819, 0.505089, 13.41257], [2.905129, 4.636613, 16.838286], [1.169086, 2.053358, 15.860182], [2.914677, 3.614192, 13.398094], [1.162758, 3.088222, 19.283177], [1.17434, 1.014447, 19.27733], [4.518768, 14.988238, 14.978587], [6.340186, 12.401688, 17.716621], [6.369876, 10.861184, 13.444184], [6.300614, 14.98682, 16.835686], [4.558809, 12.401835, 15.860866], [6.299792, 13.951518, 13.411431], [4.553413, 13.434237, 19.285013], [4.569703, 11.359835, 19.275323], [11.633368, 14.993389, 14.976586], [2.782169, 12.401851, 17.717259], [2.814847, 10.84893, 13.410213], [13.41351, 14.988501, 16.833938], [11.679871, 12.404323, 15.859381], [13.408873, 13.952428, 13.417816], [11.672089, 13.437155, 19.281031], [11.683186, 11.362944, 19.27496]]}}, "notes_on_the_results": {"warnings": ["Whatever its alignment is said to be, the junction has next to no gap, by HSE06's or r²SCAN's edges or at the k-points of the strained stack. Electrons can then cross between the sheets, which the stack's coarse k-mesh counts badly, so the dipole, the barriers and the type of alignment are unreliable."]}, "run_times": ["r²SCAN+rVV10 relaxation of a free sheet in VASP, on 8×8 k-points (4 atoms): 182 s on 16 vCPUs (Intel Xeon).", "r²SCAN and HSE06 bands of a free sheet in VASP, on 12×12 k-points (4 atoms): 106 s on 16 vCPUs (AMD EPYC).", "r²SCAN bands of a free sheet with spin–orbit coupling in VASP, on 24×24 k-points (4 atoms): 219 s on 16 vCPUs (AMD EPYC).", "r²SCAN+rVV10 relaxation of a free sheet in VASP, on 9×6 k-points (8 atoms): 1,474 s on 16 vCPUs (AMD EPYC).", "r²SCAN and HSE06 bands of a free sheet in VASP, on 14×10 k-points (8 atoms): 429 s on 60 vCPUs (Intel Xeon).", "r²SCAN bands of a free sheet with spin–orbit coupling in VASP, on 14×10 k-points (8 atoms): 334 s on 60 vCPUs (AMD EPYC).", "r²SCAN+rVV10 search for the stack's spacing in VASP, on 2×2 k-points (120 atoms): 4,728 s on 60 vCPUs (AMD EPYC).", "r²SCAN+rVV10 relaxation of the stack in VASP, on 2×2 k-points (120 atoms): 2,845 s on 60 vCPUs (Intel Xeon).", "r²SCAN+rVV10 energy and dipole of the stack in VASP, on 2×2 k-points (120 atoms): 1,338 s on 60 vCPUs (Intel Xeon).", "r²SCAN+rVV10 energy and dipole of the stack's lower sheet in VASP, on 2×2 k-points (48 atoms): 1,146 s on 60 vCPUs (AMD EPYC).", "r²SCAN+rVV10 energy and dipole of the stack's upper sheet in VASP, on 2×2 k-points (72 atoms): 1,439 s on 60 vCPUs (AMD EPYC)."]}